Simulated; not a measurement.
{"title": "NH₃(g) → NH₂* + H*, at two bonded surface atoms (bare B and bare N) on GaN(10-10)", "sort": "dissociative adsorption", "process": "epitaxy on GaN from the vapour, or its doping, pretreatment or contamination", "equation": "NH₃(g) → NH₂* + H*", "surface": "GaN(10-10): the unreconstructed m-plane. It is clean. The site is two bonded surface atoms (B and N), which are bare. In the equation, * marks a group on the surface.", "molecules": ["ammonia"], "series": [{"series": "dissociative adsorption, as the site's atoms change (reaction: NH₃(g) → NH₂* + H*; crystal: GaN; face: (10-10); cover of the other sites: none; site: two bonded surface atoms)", "what_changes": "the site's atoms", "here": "at two bonded surface atoms (bare B and bare N)"}, {"series": "dissociative adsorption, as the reaction changes (crystal: GaN; face: (10-10); cover of the other sites: none; at two bonded surface atoms (bare B and bare N))", "what_changes": "the reaction", "here": "NH₃(g) → NH₂* + H*"}], "method": {"slab": "The slab has 6 atomic layers, and was built at the bulk's r²SCAN+rVV10 lattice constants. Its lowest two layers are held, as is the underside's ending of H. The top's reconstruction and cover were chosen, and weren't tested against others. For this record DFT relaxed all but the 48 held atoms of the slab's 112 (Ga₄₇BN₄₈H₁₆), in a periodic cell of 12.71 by 10.35 Å at 90° (1.32 nm²) that is 22.5 Å high.", "dft": "Plane-wave PAW DFT in our DFT code, with a cutoff of 510 eV (around which the plane waves fade out), a 2×2 mesh of k-points shifted from Γ by 0.5 and 0.5 of a step, Gaussian smearing of 0.02 eV and a dipole correction. Each gas is one molecule in a box, at the same cutoff. Structures were converged on r²SCAN+rVV10's own forces, to 0.03 eV/Å unless a doubt says otherwise, by our optimiser, in which a learned potential only chooses the next point. Each energy is then a single point with a search for lower electronic states, magnetic ones included. The values in HSE06-D3(BJ), rev-vdW-DF2, RPBE and ωB97M-V are such single points on r²SCAN+rVV10's structures, and not those methods' own minima or saddles. RPBE has no dispersion term, so can put a state that dispersion binds, as it does a large adsorbed molecule, far too high.", "search": "Paths were searched with the potential PET-MAD (PET-MAD-S 1.6, learned from r²SCAN without spin), with D3(BJ) added. From 2 choices of reacting atoms it relaxed 102 poses with the bonds half made, tried to climb from 15 of them to saddles, and drove the bonds from 10 other starts, and found 11 paths, repeats included. The choices were of these sorts: NH₂ goes to the B atom and H to the N atom; NH₂ goes to the N atom and H to the B atom. One of the lowest paths was then tried in DFT. Each saddle has a negative curvature in DFT, and was followed down on both sides. A lower path, or another reaction altogether, may exist. Any barrier between the gas and the path's start wasn't searched for in DFT.", "zero_point_terms": "They are harmonic, from the vibrations of 10 atoms at and around the reacting bonds, with all the others held. Each is for r²SCAN+rVV10's own states, and needn't suit a method whose value is between others.", "warnings": "The optimiser's points go through the program's interface for dynamics, which can warn of a trajectory's energy whenever the search jumps to an unrelated structure. A real change of electronic state at a given structure shows against its single point, and is then listed as a doubt."}, "known_errors": ["This sort of step missed our check against measurements. Against 3 measured activation energies of hydrides' and HCl's sticking on Si(001) and Ge(001), with zero-point terms added and the lowest of our mechanisms for each, r²SCAN+rVV10 was off by 0.33 eV on average (98% of their mean size), and too low in each. On the same structures the error was 0.26 eV (77%) in HSE06-D3(BJ), 0.21 eV (62%) in rev-vdW-DF2, 0.19 eV (57%) in RPBE. An apparent activation energy of sticking is only a rough measure of the saddle's energy from the gas.", "In 94 random steps of this kind, a second search with two to four times the tries found a path more than 0.1 eV lower, or one with no barrier, in 6, where barriers averaged 1.0 eV. Six slower ones hadn't ended, and neither search can find a mechanism that wasn't among its routes.", "On our structures, mostly of non-metals, VASP's single points repeated 133 of r²SCAN+rVV10's barriers to 0.008 eV on average (1% of their mean size), and 159 reaction energies to 0.012 eV (1%). A finer k-mesh moved such values by under 0.01 eV on average (under 1%), and by 0.17 eV at most.", "Energies are electronic ones, extrapolated to no smearing, with no zero-point, thermal or entropy terms and no spin–orbit coupling. They hold for this slab and coverage, and the slab's size wasn't varied for this case."], "doubts": ["Some of these results are doubtful; see the notes after them."], "reacting_bonds": {"site_and_mechanism": "NH₂ goes to the B atom and H to the N atom", "bonds_to_form": ["N113–B2", "H114–N6"], "bonds_to_break": ["N113–H114"]}, "outcome": "One saddle was found on the path.", "values": [{"quantity": "barrier", "definition": "The energy of the saddle less that of the adsorbed complex. The path itself starts 0.97 eV above the latter, and no barrier between those two was calculated.", "eV": {"r²SCAN+rVV10": 1.78, "HSE06-D3(BJ)": 1.76, "rev-vdW-DF2": 1.66, "RPBE": 1.76, "ωB97M-V": 1.89}, "agreement": "The slab's 4 methods with dispersion span 0.23 eV, or 13% of r²SCAN+rVV10's value.", "zero_point_term_to_add_eV": {"r²SCAN+rVV10": -0.14}}, {"quantity": "saddle's energy from the gas", "definition": "The energy of the saddle less that of the reactants apart. It's negative where the saddle lies below the gas's level.", "eV": {"r²SCAN+rVV10": 0.03, "HSE06-D3(BJ)": 0.03, "rev-vdW-DF2": 0.08, "RPBE": 0.64, "ωB97M-V": 0.17}, "agreement": "The slab's 4 methods with dispersion agree on the sign, and span 0.14 eV.", "zero_point_term_to_add_eV": {"r²SCAN+rVV10": -0.02}}, {"quantity": "reverse barrier", "definition": "The energy of the saddle less that of the path's end.", "eV": {"r²SCAN+rVV10": 1.28, "HSE06-D3(BJ)": 1.3, "rev-vdW-DF2": 1.21, "RPBE": 1.22, "ωB97M-V": 1.4}, "agreement": "The slab's 4 methods with dispersion span 0.19 eV, or 15% of r²SCAN+rVV10's value.", "zero_point_term_to_add_eV": {"r²SCAN+rVV10": -0.14}}, {"quantity": "adsorption energy", "definition": "The energy of the adsorbed complex less that of the reactants apart. It's negative where the gas binds, before it reacts. Only places near the reacting sites were searched.", "eV": {"r²SCAN+rVV10": -1.75, "HSE06-D3(BJ)": -1.73, "rev-vdW-DF2": -1.58, "RPBE": -1.12, "ωB97M-V": -1.71}, "agreement": "The slab's 4 methods with dispersion agree on the sign, and span 0.17 eV, or 10% of r²SCAN+rVV10's value. RPBE, without dispersion, has the same sign as r²SCAN+rVV10.", "zero_point_term_to_add_eV": {"r²SCAN+rVV10": 0.12}}, {"quantity": "reaction energy", "definition": "The energy of the path's end less that of the reactants apart. It's negative where the step releases energy. The product is the minimum in which this path ends, and may not be the lowest.", "eV": {"r²SCAN+rVV10": -1.25, "HSE06-D3(BJ)": -1.28, "rev-vdW-DF2": -1.13, "RPBE": -0.58, "ωB97M-V": -1.23}, "agreement": "The slab's 4 methods with dispersion agree on the sign, and span 0.15 eV, or 12% of r²SCAN+rVV10's value. RPBE, without dispersion, has the same sign as r²SCAN+rVV10.", "zero_point_term_to_add_eV": {"r²SCAN+rVV10": 0.12}}], "rate_constants": {"about": "log₁₀ of rates in s⁻¹ over one saddle at one site, by harmonic transition-state theory. Each takes its method's energies, and r²SCAN+rVV10's quantum vibrations of the atoms that the zero-point terms cover, with those under 50 cm⁻¹ raised to that. The spread is that of the methods with dispersion. It isn't the whole error, since tunnelling, other paths, anharmonic motion and the other atoms' entropy are left out. None is given where a barrier is too low for the theory, or from a molecule that the method binds by under 3kT. They haven't been checked against measurements, and aren't rates of growth or etching.", "tables": [{"of": "From the gas over the saddle. It's for a free site and an ideal gas at 1 Torr, and holds while adsorbed molecules mostly desorb again. None is given where they would mostly fill the site.", "rates": [{"celsius": 700, "log10_per_second": {"r²SCAN+rVV10": 2.1, "HSE06-D3(BJ)": 2.1, "rev-vdW-DF2": 1.8, "RPBE": -1.1, "ωB97M-V": 1.3}, "spread_in_decades": 0.8}, {"celsius": 900, "log10_per_second": {"r²SCAN+rVV10": 2.2, "HSE06-D3(BJ)": 2.2, "rev-vdW-DF2": 2.0, "RPBE": -0.4, "ωB97M-V": 1.6}, "spread_in_decades": 0.6}, {"celsius": 1100, "log10_per_second": {"r²SCAN+rVV10": 2.3, "HSE06-D3(BJ)": 2.3, "rev-vdW-DF2": 2.1, "RPBE": 0.1, "ωB97M-V": 1.8}, "spread_in_decades": 0.5}]}, {"of": "From the adsorbed complex over the saddle. The molecule can desorb instead, so this doesn't rank gases by how readily they react.", "rates": [{"celsius": 700, "log10_per_second": {"r²SCAN+rVV10": 4.4, "HSE06-D3(BJ)": 4.5, "rev-vdW-DF2": 5.0, "RPBE": 4.5, "ωB97M-V": 3.8}, "spread_in_decades": 1.2}, {"celsius": 900, "log10_per_second": {"r²SCAN+rVV10": 5.9, "HSE06-D3(BJ)": 6.0, "rev-vdW-DF2": 6.4, "RPBE": 6.0, "ωB97M-V": 5.4}, "spread_in_decades": 1.0}, {"celsius": 1100, "log10_per_second": {"r²SCAN+rVV10": 7.0, "HSE06-D3(BJ)": 7.1, "rev-vdW-DF2": 7.4, "RPBE": 7.0, "ωB97M-V": 6.6}, "spread_in_decades": 0.8}]}, {"of": "Backwards from the path's end over the saddle.", "rates": [{"celsius": 700, "log10_per_second": {"r²SCAN+rVV10": 7.3, "HSE06-D3(BJ)": 7.2, "rev-vdW-DF2": 7.7, "RPBE": 7.6, "ωB97M-V": 6.7}, "spread_in_decades": 1.0}, {"celsius": 900, "log10_per_second": {"r²SCAN+rVV10": 8.4, "HSE06-D3(BJ)": 8.3, "rev-vdW-DF2": 8.7, "RPBE": 8.6, "ωB97M-V": 7.8}, "spread_in_decades": 0.9}, {"celsius": 1100, "log10_per_second": {"r²SCAN+rVV10": 9.1, "HSE06-D3(BJ)": 9.0, "rev-vdW-DF2": 9.4, "RPBE": 9.3, "ωB97M-V": 8.7}, "spread_in_decades": 0.7}]}]}, "states": {"about": "All of these are r²SCAN+rVV10's, unless a key names another method. An atom's number is its place in the cell, and a bonded neighbour is any atom within about 1.3 times the sum of the covalent radii, which at a saddle can be a mere contact. Energies count from the surface before the step, with any arriving gas far away. An imaginary wavenumber is from DFT's curvature along a direction that the optimiser's model gave, so its size is a lower limit. Stiff vibrations are the harmonic ones above 1300 cm⁻¹, of the atoms around the reacting bonds alone. A slab's gap and edges are those of the whole thin slab at its k-points, surface states and underside included, so they aren't the material's own. Those points omit Γ, so they can overstate even the slab's gap, and serve only to compare states. Where a molecule has no bound empty level, its LUMO is a state of its box. The dipole is the whole cell's, and is positive where its positive end is on top.", "in_order": [{"state": "the surface before the step", "is": "a minimum", "bonded_neighbours_Å": {"B2": "N6 1.41, N22 1.57, N23 1.57", "N6": "B2 1.41, Ga27 1.90, Ga26 1.90"}, "bader_charges_e": {"B2": 2.22, "N6": -1.91}, "gap_eV": {"r²SCAN+rVV10": 2.62, "HSE06-D3(BJ)": 3.45}, "band_edges_from_the_vacuum_eV": {"r²SCAN+rVV10": {"highest_filled": -5.94, "lowest_empty": -3.32}, "HSE06-D3(BJ)": {"highest_filled": -6.34, "lowest_empty": -2.9}}, "dipole_e_Å": 0.13}, {"state": "the arriving gas", "is": "a molecule of NH₃", "lengths_Å": {"N113–H114": 1.01}, "stiff_vibrations_per_cm": [1670, 1671, 3473, 3592, 3595], "bonded_neighbours_Å": {"N113": "H114 1.01, H115 1.01, H116 1.01", "H114": "N113 1.01"}, "bader_charges_e": {"N113": -1.05, "H114": 0.35}, "homo_lumo_gap_eV": {"r²SCAN+rVV10": 6.23, "HSE06-D3(BJ)": 6.76}}, {"state": "the adsorbed complex", "is": "a minimum off the path, the lowest that was found with the gas whole, which may lie at another site", "energy_eV": -1.75, "lengths_Å": {"N113–H114": 1.01, "N113–Ga3": 2.03, "H115–N15": 1.88}, "stiff_vibrations_per_cm": [1617, 1665, 2908, 3494, 3571], "bonded_neighbours_Å": {"Ga3": "N7 1.84, N24 1.99, N23 2.02, N113 2.03", "N15": "Ga11 1.83, Ga20 1.91, Ga19 1.93", "N113": "H114 1.01, H116 1.02, H115 1.05, Ga3 2.03", "H114": "N113 1.01", "H115": "N113 1.05"}, "bader_charges_e": {"Ga3": 1.66, "N15": -1.6, "N113": -1.19, "H114": 0.41, "H115": 0.49, "sum over the atoms from the gas": 0.12}, "gap_eV": {"r²SCAN+rVV10": 2.53, "HSE06-D3(BJ)": 3.36}, "dipole_e_Å": 0.65, "other_bonds_since_the_reactants": "Ga3–N113 formed"}, {"state": "the path's start", "is": "a minimum", "energy_eV": -0.78, "lengths_Å": {"N113–B2": 1.67, "H114–N6": 2.8, "N113–H114": 1.02}}, {"state": "the saddle", "is": "a saddle", "energy_eV": 0.03, "lengths_Å": {"N113–B2": 1.61, "H114–N6": 1.39, "N113–H114": 1.25}, "angles_deg": {"H114–N113–B2": 73, "N113–H114–N6": 123}, "imaginary_wavenumber_per_cm": 1456, "stiff_vibrations_per_cm": [1467, 1555, 1836, 3481, 3574], "bonded_neighbours_Å": {"B2": "N6 1.59, N113 1.61, N23 1.62, N22 1.62", "N6": "B2 1.59, Ga26 1.90, Ga27 1.90", "N113": "H115 1.01, H116 1.01, H114 1.25, B2 1.61", "H114": "N113 1.25"}, "bader_charges_e": {"B2": 2.24, "N6": -1.79, "N113": -1.36, "H114": 0.5, "sum over the atoms from the gas": -0.1}, "gap_eV": {"r²SCAN+rVV10": 2.62, "HSE06-D3(BJ)": 3.45}, "dipole_e_Å": 0.41}, {"state": "the path's end", "is": "a minimum", "energy_eV": -1.25, "lengths_Å": {"N113–B2": 1.49, "H114–N6": 1.02, "N113–H114": 2.31}, "stiff_vibrations_per_cm": [1630, 3440, 3462, 3547], "bonded_neighbours_Å": {"B2": "N113 1.49, N6 1.63, N22 1.64, N23 1.70", "N6": "H114 1.02, B2 1.63, Ga27 1.96, Ga26 1.96", "N113": "H115 1.01, H116 1.02, B2 1.49", "H114": "N6 1.02"}, "bader_charges_e": {"B2": 2.25, "N6": -1.59, "N113": -1.5, "H114": 0.36, "sum over the atoms from the gas": -0.42}, "gap_eV": {"r²SCAN+rVV10": 2.61, "HSE06-D3(BJ)": 3.46}, "dipole_e_Å": 0.24}]}, "structures": {"about": "Positions in Å of the reacting groups and the atoms that hold them, with the vacuum along +z. The slab is periodic in its plane, so two bonded atoms may be printed a cell apart. The minima and saddles are r²SCAN+rVV10's.", "the path's start": "B2 4.77 2.66 13.62; N6 4.77 4.14 13.66; N22 3.39 1.98 13.01; N23 6.15 1.98 13.01; Ga26 3.23 5.04 13.06; Ga27 6.31 5.04 13.06; N113 4.76 2.04 15.17; H114 3.95 2.38 15.68; H115 5.59 2.36 15.68; H116 4.76 1.00 15.15", "the saddle": "B2 4.77 2.60 13.62; N6 4.76 4.19 13.70; N22 3.40 1.98 13.01; N23 6.13 1.98 13.01; Ga26 3.21 5.06 13.04; Ga27 6.32 5.06 13.04; N113 4.76 2.43 15.21; H114 4.75 3.65 14.99; H115 5.60 2.03 15.63; H116 3.96 1.97 15.63", "the path's end": "B2 4.72 2.57 13.75; N6 4.76 4.20 13.73; N22 3.39 1.98 12.98; N23 6.13 1.99 13.01; Ga26 3.16 5.07 12.99; Ga27 6.36 5.07 13.01; N113 4.60 2.17 15.18; H114 4.72 4.43 14.72; H115 5.29 2.56 15.81; H116 4.59 1.16 15.32"}, "notes_on_the_results": {"doubts": ["In the adsorbed complex the molecule is bonded to Ga3, outside the named site. So a value that counts from or to that complex isn't this site's own.", "The path's start lies 0.97 eV above the adsorbed complex. No path up to it was converged, so a higher saddle may lie there. Or a much easier way may start from that complex."]}, "run_times": ["relaxations with the learned potential PET-MAD and D3(BJ) (112 atoms): 35 s on 8 vCPUs (Intel Xeon).", "search for the step's paths with the learned potential PET-MAD and D3(BJ) (116 atoms): 3,168 s on 16 vCPUs (AMD EPYC).", "r²SCAN+rVV10 relaxation in our DFT code, with the learned potential PET-MAD choosing the steps, 4 runs (112 to 116 atoms): 55 to 155 s each on 16 vCPUs (AMD EPYC, Intel Xeon).", "r²SCAN+rVV10 single point in our DFT code, with a search for lower electronic states, 7 runs (112 to 116 atoms): 125 to 456 s each on 16 vCPUs (AMD EPYC, AMD EPYC 9755, Intel Xeon, Intel Xeon Platinum 8488C).", "r²SCAN+rVV10 relaxation of a molecule in our DFT code, with the learned potential PET-MAD choosing the steps (4 atoms): 12 s on 8 vCPUs (AMD EPYC).", "r²SCAN+rVV10 single point of a molecule in our DFT code, with a search for lower electronic states (4 atoms): 13 s on 8 vCPUs (AMD EPYC).", "r²SCAN+rVV10 search for saddles and their ends in our DFT code, with the learned potential PET-MAD choosing the steps (116 atoms): 1,449 s on 16 vCPUs (Intel Xeon).", "rev-vdW-DF2 single point of a molecule in our DFT code, with a search for lower electronic states (4 atoms): 10 s on 8 vCPUs (AMD EPYC).", "RPBE single point of a molecule in our DFT code, with a search for lower electronic states (4 atoms): 6 s on 8 vCPUs (AMD EPYC).", "HSE06-D3(BJ) single point of a molecule in our DFT code, with a search for lower electronic states (4 atoms): 11 s on 8 vCPUs (AMD EPYC).", "ωB97M-V single point of a molecule in our DFT code, with a search for lower electronic states (4 atoms): 32 s on 8 vCPUs (AMD EPYC).", "rev-vdW-DF2 single point in our DFT code, with a search for lower electronic states (112 atoms): 126 s on 16 vCPUs (Intel Xeon).", "RPBE single point in our DFT code, with a search for lower electronic states (112 atoms): 316 s on 16 vCPUs (Intel Xeon).", "HSE06-D3(BJ) single point in our DFT code, with a search for lower electronic states (112 atoms): 33 s on one H100.", "ωB97M-V single point in our DFT code, with a search for lower electronic states (112 atoms): 63 s on one H100.", "rev-vdW-DF2 single points on 3 structures in our DFT code, with a search for lower electronic states (116 atoms): 264 s on 16 vCPUs (AMD EPYC).", "RPBE single points on 3 structures in our DFT code, with a search for lower electronic states (116 atoms): 687 s on 16 vCPUs (Intel Xeon).", "HSE06-D3(BJ) single points on 3 structures in our DFT code, with a search for lower electronic states (116 atoms): 82 s on one H100.", "ωB97M-V single points on 3 structures in our DFT code, with a search for lower electronic states (116 atoms): 163 s on one H100.", "r²SCAN+rVV10 force constants by finite differences in our DFT code, 4 runs (112 to 116 atoms): 665 to 1,670 s each on 16 vCPUs (AMD EPYC, Intel Xeon).", "r²SCAN+rVV10 force constants by finite differences in our DFT code (4 atoms): 40 s on 8 vCPUs (AMD EPYC)."]}